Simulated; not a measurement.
{"material": "amorphous Zn₀.₆Ho₀.₄O₁.₂ on GaN", "family": "amorphous insulators on GaN and silicon carbide", "design": {"channel": "GaN", "host": "Zn", "guest": "Ho", "share": 0.4, "nitrogen": 0}, "what": "one periodic stack of amorphous Zn₀.₆Ho₀.₄O₁.₂ and GaN(0001), with two interfaces", "formula": "Ga120Ho22Zn33H18N120O75", "method": "Quenched from the melt with the learned potential PET-MAD, and partly relaxed in r²SCAN (our DFT code) with the channel's inner planes held. The barriers use this stack's line-up, HSE06 edges for the channel, and dielectric-dependent PBE0 edges for the vibrating glass. The channel is two mirrored halves, whose backs are capped with hydrogen and face each other across a gap.", "check_against_measurements": {"summary": "Barriers for holes were compared with 18 photoemission values from three groups, mostly of simple oxides on GaN. A change of insulator within one group's values was 0.63 eV off, against 1.03 eV for predicting no change, but among the metal oxides alone it was hardly better than predicting no change. Barriers for electrons failed the same check (1.6 eV off, no better than no change), and oxynitrides, the interface's own dipole and the other properties are unchecked.", "properties": {"barrier for holes": {"bar": "missed, with an error in a change of 0.63 eV, where 0.5 was allowed and predicting no change gives 1.03", "least_change_taken_as_resolved": "0.65 eV"}}, "failed": {"barrier for electrons": "an error in a change of 1.63 eV, against a bar of 0.50 and 1.60 for predicting no change"}}, "known_limit": "Against 12 measured cases on GaN and SiC, ten of this method's conduction edges were within about 0.8 eV, as often high as low. MgO's was about 3 eV too low, and that of an oxide of Al and Ti 1.5 eV too high. So a change in the barrier for electrons between insulators was no better than predicting none. Where our DFT code holds a lanthanide's 4f shell in the core, it uses pslibrary's PAW files with an added f projector. That projector was set by agreement with VASP, so a repeat in VASP isn't wholly independent.", "caveats": ["The learned potential treated Ho as Y. DFT has Ho with its 4f shell in the core, so the edges leave out any 4f levels.", "By our own rule, a cell is partly crystallised if its cations' strongest Bragg peak is over half a perfect crystal's. Glassy ones have 0.15 to 0.4 of it, and some lie between.", "The hybrid's gaps of these glasses can miss those of real films by about 2 eV either way. Silica's is 9.9 eV against a measured 8.9 (Afanas'ev and Stesmans, 2000), and MgO's barriers on GaN are 2.3 eV for holes and 0.1 for electrons, against a measured 1.2 and 2.8 (Supardan and colleagues, 2019)."], "against_photoemission": "This very pair wasn't compared. In the check's ZnO on GaN, the barrier for holes is 0.71 eV below one group's measured value. This design may miss by another amount.", "quench_ps": 13.8, "partly_crystallised": false, "strongest_bragg_peak_of_the_cations": 0.295, "barriers_ev": {"electrons": 0.195, "holes": 0.801}, "r2scan_gap_at_one_k_point_ev": 2.083, "largest_force_left_ev_angstrom": 0.387, "structure_from_learned_potential": {"lattice_angstrom": [[9.567, 5.524, 0.0], [-9.567, 5.524, 0.0], [0.0, 0.0, 47.489]], "sites_fractional": [["Ga", 0.001, 0.4998, 0.5919], ["Ga", 0.172, 0.8415, 0.5916], ["Ga", 0.0016, 0.0027, 0.5902], ["Ga", 0.1692, 0.3345, 0.5898], ["Ga", 0.3355, 0.6667, 0.5908], ["Ga", 0.3379, 0.1729, 0.5905], ["Ga", 0.5026, 0.5034, 0.5886], ["Ga", 0.6675, 0.8341, 0.5904], ["Ga", 0.5068, 0.0064, 0.5911], ["Ga", 0.6675, 0.3398, 0.5918], ["Ga", 0.8383, 0.6711, 0.5909], ["Ga", 0.8394, 0.1728, 0.5898], ["N", 0.1688, 0.671, 0.5787], ["N", 0.3391, 0.0051, 0.5777], ["N", 0.1691, 0.1679, 0.577], ["N", 0.3345, 0.5021, 0.5765], ["N", 0.5014, 0.836, 0.5779], ["N", 0.5025, 0.3368, 0.5765], ["N", 0.6709, 0.6709, 0.5768], ["N", 0.8334, 0.0016, 0.5774], ["N", 0.6713, 0.1732, 0.5777], ["N", 0.8365, 0.503, 0.5779], ["N", 0.0051, 0.8377, 0.5773], ["N", 0.0046, 0.3374, 0.5766], ["Ga", 0.1666, 0.6672, 0.5369], ["Ga", 0.3339, 0.0004, 0.5365], ["Ga", 0.1671, 0.1668, 0.536], ["Ga", 0.3332, 0.5003, 0.5358], ["Ga", 0.5001, 0.8337, 0.5364], ["Ga", 0.5005, 0.3333, 0.5358], ["Ga", 0.6677, 0.6675, 0.5359], ["Ga", 0.8333, 0.0002, 0.5361], ["Ga", 0.6671, 0.1678, 0.5365], ["Ga", 0.8338, 0.5001, 0.5367], ["Ga", 0.0008, 0.8337, 0.5363], ["Ga", 0.0006, 0.3342, 0.5359], ["N", 0.0, 0.5, 0.5227], ["N", 0.1667, 0.8333, 0.5227], ["N", 0.0, 0.0, 0.5227], ["N", 0.1667, 0.3333, 0.5227], ["N", 0.3333, 0.6667, 0.5227], ["N", 0.3333, 0.1667, 0.5227], ["N", 0.5, 0.5, 0.5227], ["N", 0.6667, 0.8333, 0.5227], ["N", 0.5, 0.0, 0.5227], ["N", 0.6667, 0.3333, 0.5227], ["N", 0.8333, 0.6667, 0.5227], ["N", 0.8333, 0.1667, 0.5227], ["Ga", 0.0, 0.5, 0.4814], ["Ga", 0.1667, 0.8333, 0.4814], ["Ga", 0.0, 0.0, 0.4814], ["Ga", 0.1667, 0.3333, 0.4814], ["Ga", 0.3333, 0.6667, 0.4814], ["Ga", 0.3333, 0.1667, 0.4814], ["Ga", 0.5, 0.5, 0.4814], ["Ga", 0.6667, 0.8333, 0.4814], ["Ga", 0.5, 0.0, 0.4814], ["Ga", 0.6667, 0.3333, 0.4814], ["Ga", 0.8333, 0.6667, 0.4814], ["Ga", 0.8333, 0.1667, 0.4814], ["N", 0.1667, 0.6667, 0.468], ["N", 0.3333, 1.0, 0.468], ["N", 0.1667, 0.1667, 0.468], ["N", 0.3333, 0.5, 0.468], ["N", 0.5, 0.8333, 0.468], ["N", 0.5, 0.3333, 0.468], ["N", 0.6667, 0.6667, 0.468], ["N", 0.8333, 1.0, 0.468], ["N", 0.6667, 0.1667, 0.468], ["N", 0.8333, 0.5, 0.468], ["N", 0.0, 0.8333, 0.468], ["N", 1.0, 0.3333, 0.468], ["Ga", 0.1667, 0.6667, 0.4268], ["Ga", 0.3333, 1.0, 0.4268], ["Ga", 0.1667, 0.1667, 0.4268], ["Ga", 0.3333, 0.5, 0.4268], ["Ga", 0.5, 0.8333, 0.4268], ["Ga", 0.5, 0.3333, 0.4268], ["Ga", 0.6667, 0.6667, 0.4268], ["Ga", 0.8333, 1.0, 0.4268], ["Ga", 0.6667, 0.1667, 0.4268], ["Ga", 0.8333, 0.5, 0.4268], ["Ga", 0.0, 0.8333, 0.4268], ["Ga", 1.0, 0.3333, 0.4268], ["N", 0.0, 0.5, 0.4133], ["N", 0.1667, 0.8333, 0.4133], ["N", 0.0, 0.0, 0.4133], ["N", 0.1667, 0.3333, 0.4133], ["N", 0.3333, 0.6667, 0.4133], ["N", 0.3333, 0.1667, 0.4133], ["N", 0.5, 0.5, 0.4133], ["N", 0.6667, 0.8333, 0.4133], ["N", 0.5, 0.0, 0.4133], ["N", 0.6667, 0.3333, 0.4133], ["N", 0.8333, 0.6667, 0.4133], ["N", 0.8333, 0.1667, 0.4133], ["Ga", 0.0, 0.5, 0.3721], ["Ga", 0.1667, 0.8333, 0.3721], ["Ga", 0.0, 0.0, 0.3721], ["Ga", 0.1667, 0.3333, 0.3721], ["Ga", 0.3333, 0.6667, 0.3721], ["Ga", 0.3333, 0.1667, 0.3721], ["Ga", 0.5, 0.5, 0.3721], ["Ga", 0.6667, 0.8333, 0.3721], ["Ga", 0.5, 0.0, 0.3721], ["Ga", 0.6667, 0.3333, 0.3721], ["Ga", 0.8333, 0.6667, 0.3721], ["Ga", 0.8333, 0.1667, 0.3721], ["N", 0.1667, 0.6667, 0.3586], ["N", 0.3333, 1.0, 0.3586], ["N", 0.1667, 0.1667, 0.3586], ["N", 0.3333, 0.5, 0.3586], ["N", 0.5, 0.8333, 0.3586], ["N", 0.5, 0.3333, 0.3586], ["N", 0.6667, 0.6667, 0.3586], ["N", 0.8333, 1.0, 0.3586], ["N", 0.6667, 0.1667, 0.3586], ["N", 0.8333, 0.5, 0.3586], ["N", 0.0, 0.8333, 0.3586], ["N", 1.0, 0.3333, 0.3586], ["H", 0.3333, 1.0, 0.3371], ["H", 0.1667, 0.1667, 0.3371], ["H", 0.3333, 0.5, 0.3371], ["H", 0.5, 0.8333, 0.3371], ["H", 0.6667, 0.6667, 0.3371], ["H", 0.6667, 0.1667, 0.3371], ["H", 0.8333, 0.5, 0.3371], ["H", 0.0, 0.8333, 0.3371], ["H", 1.0, 0.3333, 0.3371], ["Ga", 0.9972, 0.4936, 0.0017], ["Ga", 0.1679, 0.829, 0.0003], ["Ga", 0.9968, 0.9923, 0.9997], ["Ga", 0.1624, 0.3245, 0.0006], ["Ga", 0.3311, 0.6605, 0.0017], ["Ga", 0.3243, 0.1561, 0.9994], ["Ga", 0.4948, 0.4877, 0.997], ["Ga", 0.6611, 0.8249, 0.9992], ["Ga", 0.5016, 0.9981, 1.0], ["Ga", 0.6602, 0.3245, 0.0002], ["Ga", 0.8314, 0.6566, 0.9989], ["Ga", 0.8284, 0.1631, 0.9998], ["N", 0.1643, 0.6621, 0.0141], ["N", 0.3325, 0.9944, 0.0135], ["N", 0.1603, 0.1578, 0.0139], ["N", 0.3316, 0.4925, 0.0131], ["N", 0.4988, 0.8284, 0.0136], ["N", 0.4924, 0.3241, 0.013], ["N", 0.6632, 0.6578, 0.0117], ["N", 0.829, 0.9935, 0.0124], ["N", 0.6648, 0.1621, 0.0144], ["N", 0.829, 0.4926, 0.0136], ["N", 0.9983, 0.8263, 0.0128], ["N", 0.9962, 0.327, 0.0141], ["Ga", 0.1665, 0.6664, 0.055], ["Ga", 0.3336, 0.9997, 0.0545], ["Ga", 0.1661, 0.1655, 0.0547], ["Ga", 0.3338, 0.4988, 0.0543], ["Ga", 0.5004, 0.8332, 0.0546], ["Ga", 0.4989, 0.3325, 0.0541], ["Ga", 0.6659, 0.6651, 0.0536], ["Ga", 0.8328, 0.9993, 0.0541], ["Ga", 0.6666, 0.1663, 0.0549], ["Ga", 0.8325, 0.4993, 0.0546], ["Ga", 0.9997, 0.8324, 0.0543], ["Ga", 0.9995, 0.3323, 0.0548], ["N", 0.0, 0.5, 0.0682], ["N", 0.1667, 0.8333, 0.0682], ["N", 0.0, 0.0, 0.0682], ["N", 0.1667, 0.3333, 0.0682], ["N", 0.3333, 0.6667, 0.0682], ["N", 0.3333, 0.1667, 0.0682], ["N", 0.5, 0.5, 0.0682], ["N", 0.6667, 0.8333, 0.0682], ["N", 0.5, 0.0, 0.0682], ["N", 0.6667, 0.3333, 0.0682], ["N", 0.8333, 0.6667, 0.0682], ["N", 0.8333, 0.1667, 0.0682], ["Ga", 0.0, 0.5, 0.1094], ["Ga", 0.1667, 0.8333, 0.1094], ["Ga", 0.0, 0.0, 0.1094], ["Ga", 0.1667, 0.3333, 0.1094], ["Ga", 0.3333, 0.6667, 0.1094], ["Ga", 0.3333, 0.1667, 0.1094], ["Ga", 0.5, 0.5, 0.1094], ["Ga", 0.6667, 0.8333, 0.1094], ["Ga", 0.5, 0.0, 0.1094], ["Ga", 0.6667, 0.3333, 0.1094], ["Ga", 0.8333, 0.6667, 0.1094], ["Ga", 0.8333, 0.1667, 0.1094], ["N", 0.1667, 0.6667, 0.1229], ["N", 0.3333, 1.0, 0.1229], ["N", 0.1667, 0.1667, 0.1229], ["N", 0.3333, 0.5, 0.1229], ["N", 0.5, 0.8333, 0.1229], ["N", 0.5, 0.3333, 0.1229], ["N", 0.6667, 0.6667, 0.1229], ["N", 0.8333, 1.0, 0.1229], ["N", 0.6667, 0.1667, 0.1229], ["N", 0.8333, 0.5, 0.1229], ["N", 0.0, 0.8333, 0.1229], ["N", 1.0, 0.3333, 0.1229], ["Ga", 0.1667, 0.6667, 0.1641], ["Ga", 0.3333, 1.0, 0.1641], ["Ga", 0.1667, 0.1667, 0.1641], ["Ga", 0.3333, 0.5, 0.1641], ["Ga", 0.5, 0.8333, 0.1641], ["Ga", 0.5, 0.3333, 0.1641], ["Ga", 0.6667, 0.6667, 0.1641], ["Ga", 0.8333, 1.0, 0.1641], ["Ga", 0.6667, 0.1667, 0.1641], ["Ga", 0.8333, 0.5, 0.1641], ["Ga", 0.0, 0.8333, 0.1641], ["Ga", 1.0, 0.3333, 0.1641], ["N", 0.0, 0.5, 0.1775], ["N", 0.1667, 0.8333, 0.1775], ["N", 0.0, 0.0, 0.1775], ["N", 0.1667, 0.3333, 0.1775], ["N", 0.3333, 0.6667, 0.1775], ["N", 0.3333, 0.1667, 0.1775], ["N", 0.5, 0.5, 0.1775], ["N", 0.6667, 0.8333, 0.1775], ["N", 0.5, 0.0, 0.1775], ["N", 0.6667, 0.3333, 0.1775], ["N", 0.8333, 0.6667, 0.1775], ["N", 0.8333, 0.1667, 0.1775], ["Ga", 0.0, 0.5, 0.2188], ["Ga", 0.1667, 0.8333, 0.2188], ["Ga", 0.0, 0.0, 0.2188], ["Ga", 0.1667, 0.3333, 0.2188], ["Ga", 0.3333, 0.6667, 0.2188], ["Ga", 0.3333, 0.1667, 0.2188], ["Ga", 0.5, 0.5, 0.2188], ["Ga", 0.6667, 0.8333, 0.2188], ["Ga", 0.5, 0.0, 0.2188], ["Ga", 0.6667, 0.3333, 0.2188], ["Ga", 0.8333, 0.6667, 0.2188], ["Ga", 0.8333, 0.1667, 0.2188], ["N", 0.1667, 0.6667, 0.2322], ["N", 0.3333, 1.0, 0.2322], ["N", 0.1667, 0.1667, 0.2322], ["N", 0.3333, 0.5, 0.2322], ["N", 0.5, 0.8333, 0.2322], ["N", 0.5, 0.3333, 0.2322], ["N", 0.6667, 0.6667, 0.2322], ["N", 0.8333, 1.0, 0.2322], ["N", 0.6667, 0.1667, 0.2322], ["N", 0.8333, 0.5, 0.2322], ["N", 0.0, 0.8333, 0.2322], ["N", 1.0, 0.3333, 0.2322], ["H", 0.3333, 1.0, 0.2537], ["H", 0.1667, 0.1667, 0.2537], ["H", 0.3333, 0.5, 0.2537], ["H", 0.5, 0.8333, 0.2537], ["H", 0.6667, 0.6667, 0.2537], ["H", 0.6667, 0.1667, 0.2537], ["H", 0.8333, 0.5, 0.2537], ["H", 0.0, 0.8333, 0.2537], ["H", 1.0, 0.3333, 0.2537], ["O", 0.3544, 0.8878, 0.7342], ["O", 0.518, 0.9275, 0.7928], ["Zn", 0.4024, 0.7443, 0.7178], ["Zn", 0.1844, 0.3874, 0.7108], ["Zn", 0.3541, 0.8357, 0.9459], ["Ho", 0.3344, 0.9164, 0.8156], ["Ho", 0.609, 0.8397, 0.8763], ["O", 0.18, 0.8265, 0.96], ["O", 0.1288, 0.7269, 0.8011], ["Zn", 0.3402, 0.4882, 0.6467], ["Zn", 0.4966, 0.3029, 0.7655], ["Ho", 0.8215, 0.3707, 0.9325], ["O", 0.8211, 0.4028, 0.6929], ["Ho", 0.7084, 0.9317, 0.8068], ["O", 0.9963, 0.9489, 0.6846], ["O", 0.3434, 0.66, 0.6303], ["O", 0.9239, 0.1382, 0.7952], ["Zn", 0.6569, 0.2785, 0.7145], ["Ho", 0.8728, 0.2513, 0.7647], ["O", 0.9616, 0.3107, 0.9107], ["O", 0.6453, 0.5613, 0.6792], ["O", 0.6663, 0.1433, 0.7407], ["O", 0.0991, 0.2102, 0.8656], ["O", 0.9956, 0.5942, 0.9064], ["O", 0.3404, 0.0373, 0.9073], ["Zn", 0.4879, 0.0207, 0.7615], ["O", 0.652, 0.3156, 0.9621], ["O", 0.5867, 0.7295, 0.8326], ["O", 0.6015, 0.6535, 0.896], ["O", 0.2861, 0.0552, 0.8394], ["O", 0.1798, 0.3299, 0.6286], ["O", 0.3257, 0.6578, 0.9628], ["Ho", 0.1071, 0.8686, 0.7124], ["O", 0.6523, 0.3392, 0.6304], ["Ho", 0.8897, 0.1808, 0.8723], ["Ho", 0.7266, 0.2304, 0.6567], ["O", 0.0005, 0.4281, 0.794], ["O", 0.8483, 0.6591, 0.9593], ["Zn", 0.6789, 0.0008, 0.7174], ["Zn", 0.7857, 0.8486, 0.7446], ["O", 0.2346, 0.2621, 0.7979], ["O", 0.7512, 0.0468, 0.6795], ["Ho", 0.4662, 0.6239, 0.9326], ["Zn", 0.3279, 0.4295, 0.7688], ["O", 0.2747, 0.0528, 0.6885], ["Ho", 0.0828, 0.115, 0.7665], ["O", 0.2524, 0.515, 0.9117], ["O", 0.6554, 0.8129, 0.9589], ["O", 0.1394, 0.3104, 0.9623], ["Zn", 0.1665, 0.9749, 0.9387], ["Zn", 0.8284, 0.0063, 0.6451], ["Ho", 0.9759, 0.15, 0.937], ["Zn", 0.6741, 0.6684, 0.6452], ["O", 0.0103, 0.49, 0.6305], ["O", 0.0023, 0.498, 0.9625], ["O", 0.431, 0.1369, 0.7853], ["Zn", 0.374, 0.2304, 0.8181], ["O", 0.5366, 0.3459, 0.7263], ["O", 0.511, 0.9959, 0.9615], ["Zn", 0.6544, 0.9838, 0.9402], ["Zn", 0.9275, 0.0678, 0.6992], ["Zn", 0.516, 0.3687, 0.6513], ["O", 0.6633, 0.8335, 0.631], ["O", 0.6074, 0.803, 0.7246], ["Ho", 0.1683, 0.5886, 0.7666], ["O", 0.0579, 0.24, 0.6818], ["O", 0.5266, 0.4913, 0.7696], ["Zn", 0.1582, 0.4805, 0.9474], ["Zn", 0.0062, 0.5012, 0.7102], ["O", 0.5184, 0.401, 0.8346], ["Ho", 0.5664, 0.5711, 0.7221], ["O", 0.5073, 0.5141, 0.6272], ["Zn", 0.3538, 0.2378, 0.7086], ["Zn", 0.0181, 0.6684, 0.9443], ["Ho", 0.6427, 0.5862, 0.8082], ["O", 0.1842, 0.8628, 0.6314], ["O", 0.149, 0.5103, 0.6836], ["O", 0.5473, 0.1577, 0.6829], ["O", 0.3398, 0.5598, 0.7335], ["O", 0.3446, 0.1808, 0.6296], ["O", 0.8582, 0.1832, 0.6287], ["Zn", 0.0889, 0.4959, 0.8877], ["Zn", 0.4169, 0.9894, 0.6993], ["O", 0.2975, 0.1338, 0.9612], ["Zn", 0.5037, 0.842, 0.6477], ["O", 0.0494, 0.6547, 0.7376], ["O", 0.8824, 0.0569, 0.7392], ["O", 0.4835, 0.468, 0.958], ["O", 0.2932, 0.545, 0.797], ["Ho", 0.2179, 0.0962, 0.8781], ["O", 0.7351, 0.0126, 0.848], ["O", 0.0169, 0.7069, 0.6794], ["O", 0.3597, 0.3599, 0.6763], ["O", 0.7803, 0.0116, 0.9072], ["O", 0.3786, 0.3163, 0.8948], ["O", 0.2486, 0.5092, 0.8546], ["O", 0.8054, 0.5397, 0.7963], ["O", 0.383, 0.8147, 0.6799], ["Ho", 0.6119, 0.4758, 0.8761], ["O", 0.9652, 0.3888, 0.8528], ["O", 0.0451, 0.9108, 0.9031], ["O", 0.9877, 0.9782, 0.9599], ["O", 0.6584, 0.3556, 0.9047], ["O", 0.238, 0.2679, 0.7367], ["O", 0.7853, 0.7994, 0.7847], ["O", 0.9942, 0.004, 0.6293], ["Ho", 0.1204, 0.353, 0.8221], ["Zn", 0.9952, 0.8349, 0.6495], ["Zn", 0.8204, 0.807, 0.9478], ["Ho", 0.9499, 0.5483, 0.8271], ["Ho", 0.1686, 0.152, 0.6586], ["Zn", 0.9506, 0.7273, 0.8872], ["O", 0.8183, 0.1634, 0.9605], ["Ho", 0.4728, 0.2728, 0.9348], ["Zn", 0.0405, 0.3517, 0.6509], ["O", 0.8423, 0.6891, 0.6292], ["Zn", 0.3675, 0.0345, 0.6462], ["Zn", 0.387, 0.6533, 0.8319], ["O", 0.4713, 0.8361, 0.9125], ["O", 0.3994, 0.8393, 0.8527], ["O", 0.8322, 0.6181, 0.8571], ["O", 0.8016, 0.6869, 0.7299], ["Ho", 0.1693, 0.6711, 0.655], ["Ho", 0.9351, 0.7121, 0.7683], ["O", 0.0732, 0.928, 0.754], ["Zn", 0.381, 0.9154, 0.8876], ["Zn", 0.2701, 0.3967, 0.8827], ["O", 0.0423, 0.3878, 0.7392], ["O", 0.5194, 0.0134, 0.6306], ["Zn", 0.8228, 0.5874, 0.6897]]}, "structure_after_r2scan": {"lattice_angstrom": [[9.567, 5.524, 0.0], [-9.567, 5.524, 0.0], [0.0, 0.0, 47.489]], "sites_fractional": [["Ga", 0.0002, 0.5013, 0.5921], ["Ga", 0.1722, 0.8408, 0.5905], ["Ga", 0.0012, 0.0029, 0.5897], ["Ga", 0.1661, 0.3346, 0.5905], ["Ga", 0.3341, 0.667, 0.5918], ["Ga", 0.3333, 0.1722, 0.5906], ["Ga", 0.5004, 0.5028, 0.5891], ["Ga", 0.667, 0.8367, 0.5913], ["Ga", 0.5062, 0.0065, 0.5903], ["Ga", 0.6657, 0.3397, 0.5921], ["Ga", 0.8341, 0.6674, 0.5909], ["Ga", 0.8382, 0.1718, 0.5918], ["N", 0.1688, 0.6705, 0.5784], ["N", 0.3386, 0.0067, 0.5774], ["N", 0.167, 0.1692, 0.5767], ["N", 0.3326, 0.5023, 0.5771], ["N", 0.5002, 0.8354, 0.5781], ["N", 0.5, 0.336, 0.5768], ["N", 0.669, 0.6718, 0.5774], ["N", 0.8326, 0.0024, 0.5777], ["N", 0.6718, 0.174, 0.5781], ["N", 0.8345, 0.5021, 0.5778], ["N", 0.0021, 0.8351, 0.5775], ["N", 0.0014, 0.3367, 0.5773], ["Ga", 0.1668, 0.6668, 0.5368], ["Ga", 0.3342, 0.0011, 0.5362], ["Ga", 0.167, 0.1673, 0.5359], ["Ga", 0.3328, 0.5003, 0.5361], ["Ga", 0.4998, 0.8332, 0.5365], ["Ga", 0.5002, 0.3333, 0.536], ["Ga", 0.6675, 0.6678, 0.5362], ["Ga", 0.8329, 0.0005, 0.5364], ["Ga", 0.6679, 0.1683, 0.5367], ["Ga", 0.8335, 0.5, 0.5366], ["Ga", 0.0002, 0.8332, 0.5363], ["Ga", 1.0, 0.3338, 0.5364], ["N", 0.0, 0.5, 0.5227], ["N", 0.1667, 0.8333, 0.5227], ["N", 0.0, 0.0, 0.5227], ["N", 0.1667, 0.3333, 0.5227], ["N", 0.3333, 0.6667, 0.5227], ["N", 0.3333, 0.1667, 0.5227], ["N", 0.5, 0.5, 0.5227], ["N", 0.6667, 0.8333, 0.5227], ["N", 0.5, 0.0, 0.5227], ["N", 0.6667, 0.3333, 0.5227], ["N", 0.8333, 0.6667, 0.5227], ["N", 0.8333, 0.1667, 0.5227], ["Ga", 0.0, 0.5, 0.4814], ["Ga", 0.1667, 0.8333, 0.4814], ["Ga", 0.0, 0.0, 0.4814], ["Ga", 0.1667, 0.3333, 0.4814], ["Ga", 0.3333, 0.6667, 0.4814], ["Ga", 0.3333, 0.1667, 0.4814], ["Ga", 0.5, 0.5, 0.4814], ["Ga", 0.6667, 0.8333, 0.4814], ["Ga", 0.5, 0.0, 0.4814], ["Ga", 0.6667, 0.3333, 0.4814], ["Ga", 0.8333, 0.6667, 0.4814], ["Ga", 0.8333, 0.1667, 0.4814], ["N", 0.1667, 0.6667, 0.468], ["N", 0.3333, 1.0, 0.468], ["N", 0.1667, 0.1667, 0.468], ["N", 0.3333, 0.5, 0.468], ["N", 0.5, 0.8333, 0.468], ["N", 0.5, 0.3333, 0.468], ["N", 0.6667, 0.6667, 0.468], ["N", 0.8333, 1.0, 0.468], ["N", 0.6667, 0.1667, 0.468], ["N", 0.8333, 0.5, 0.468], ["N", 0.0, 0.8333, 0.468], ["N", 1.0, 0.3333, 0.468], ["Ga", 0.1667, 0.6667, 0.4268], ["Ga", 0.3333, 1.0, 0.4268], ["Ga", 0.1667, 0.1667, 0.4268], ["Ga", 0.3333, 0.5, 0.4268], ["Ga", 0.5, 0.8333, 0.4268], ["Ga", 0.5, 0.3333, 0.4268], ["Ga", 0.6667, 0.6667, 0.4268], ["Ga", 0.8333, 1.0, 0.4268], ["Ga", 0.6667, 0.1667, 0.4268], ["Ga", 0.8333, 0.5, 0.4268], ["Ga", 0.0, 0.8333, 0.4268], ["Ga", 1.0, 0.3333, 0.4268], ["N", 0.0, 0.5, 0.4133], ["N", 0.1667, 0.8333, 0.4133], ["N", 0.0, 0.0, 0.4133], ["N", 0.1667, 0.3333, 0.4133], ["N", 0.3333, 0.6667, 0.4133], ["N", 0.3333, 0.1667, 0.4133], ["N", 0.5, 0.5, 0.4133], ["N", 0.6667, 0.8333, 0.4133], ["N", 0.5, 0.0, 0.4133], ["N", 0.6667, 0.3333, 0.4133], ["N", 0.8333, 0.6667, 0.4133], ["N", 0.8333, 0.1667, 0.4133], ["Ga", 0.0, 0.5, 0.3721], ["Ga", 0.1667, 0.8333, 0.3721], ["Ga", 0.0, 0.0, 0.3721], ["Ga", 0.1667, 0.3333, 0.3721], ["Ga", 0.3333, 0.6667, 0.3721], ["Ga", 0.3333, 0.1667, 0.3721], ["Ga", 0.5, 0.5, 0.3721], ["Ga", 0.6667, 0.8333, 0.3721], ["Ga", 0.5, 0.0, 0.3721], ["Ga", 0.6667, 0.3333, 0.3721], ["Ga", 0.8333, 0.6667, 0.3721], ["Ga", 0.8333, 0.1667, 0.3721], ["N", 0.1667, 0.6667, 0.3586], ["N", 0.3333, 1.0, 0.3586], ["N", 0.1667, 0.1667, 0.3586], ["N", 0.3333, 0.5, 0.3586], ["N", 0.5, 0.8333, 0.3586], ["N", 0.5, 0.3333, 0.3586], ["N", 0.6667, 0.6667, 0.3586], ["N", 0.8333, 1.0, 0.3586], ["N", 0.6667, 0.1667, 0.3586], ["N", 0.8333, 0.5, 0.3586], ["N", 0.0, 0.8333, 0.3586], ["N", 1.0, 0.3333, 0.3586], ["H", 0.3333, 1.0, 0.3371], ["H", 0.1667, 0.1667, 0.3371], ["H", 0.3333, 0.5, 0.3371], ["H", 0.5, 0.8333, 0.3371], ["H", 0.6667, 0.6667, 0.3371], ["H", 0.6667, 0.1667, 0.3371], ["H", 0.8333, 0.5, 0.3371], ["H", 0.0, 0.8333, 0.3371], ["H", 1.0, 0.3333, 0.3371], ["Ga", 0.9982, 0.4975, 0.0021], ["Ga", 0.1705, 0.833, 0.0008], ["Ga", 0.9988, 0.998, 0.9994], ["Ga", 0.1645, 0.3289, 0.0], ["Ga", 0.3331, 0.6653, 0.0019], ["Ga", 0.3272, 0.1606, 0.9997], ["Ga", 0.4964, 0.492, 0.9974], ["Ga", 0.6623, 0.828, 0.9991], ["Ga", 0.5044, 0.0022, 0.0], ["Ga", 0.6628, 0.3286, 0.0003], ["Ga", 0.8329, 0.6618, 0.9987], ["Ga", 0.8325, 0.1667, 0.9995], ["N", 0.166, 0.6656, 0.0143], ["N", 0.3355, 0.9987, 0.0136], ["N", 0.1626, 0.1625, 0.0137], ["N", 0.3332, 0.4966, 0.013], ["N", 0.5009, 0.8324, 0.0138], ["N", 0.4949, 0.3283, 0.0131], ["N", 0.6647, 0.6613, 0.0118], ["N", 0.8304, 0.996, 0.0125], ["N", 0.6682, 0.1662, 0.0142], ["N", 0.8304, 0.4975, 0.0136], ["N", 0.0005, 0.8311, 0.0126], ["N", 0.9989, 0.3311, 0.014], ["Ga", 0.1667, 0.6669, 0.0551], ["Ga", 0.3341, 0.0003, 0.0546], ["Ga", 0.1661, 0.1661, 0.0546], ["Ga", 0.3337, 0.499, 0.0542], ["Ga", 0.5008, 0.8338, 0.0547], ["Ga", 0.4991, 0.333, 0.0541], ["Ga", 0.6661, 0.6655, 0.0537], ["Ga", 0.8328, 0.9995, 0.054], ["Ga", 0.6671, 0.1667, 0.0547], ["Ga", 0.8325, 0.4999, 0.0546], ["Ga", 0.9999, 0.8331, 0.0542], ["Ga", 0.9998, 0.3326, 0.0548], ["N", 0.0, 0.5, 0.0682], ["N", 0.1667, 0.8333, 0.0682], ["N", 0.0, 0.0, 0.0682], ["N", 0.1667, 0.3333, 0.0682], ["N", 0.3333, 0.6667, 0.0682], ["N", 0.3333, 0.1667, 0.0682], ["N", 0.5, 0.5, 0.0682], ["N", 0.6667, 0.8333, 0.0682], ["N", 0.5, 0.0, 0.0682], ["N", 0.6667, 0.3333, 0.0682], ["N", 0.8333, 0.6667, 0.0682], ["N", 0.8333, 0.1667, 0.0682], ["Ga", 0.0, 0.5, 0.1094], ["Ga", 0.1667, 0.8333, 0.1094], ["Ga", 0.0, 0.0, 0.1094], ["Ga", 0.1667, 0.3333, 0.1094], ["Ga", 0.3333, 0.6667, 0.1094], ["Ga", 0.3333, 0.1667, 0.1094], ["Ga", 0.5, 0.5, 0.1094], ["Ga", 0.6667, 0.8333, 0.1094], ["Ga", 0.5, 0.0, 0.1094], ["Ga", 0.6667, 0.3333, 0.1094], ["Ga", 0.8333, 0.6667, 0.1094], ["Ga", 0.8333, 0.1667, 0.1094], ["N", 0.1667, 0.6667, 0.1229], ["N", 0.3333, 1.0, 0.1229], ["N", 0.1667, 0.1667, 0.1229], ["N", 0.3333, 0.5, 0.1229], ["N", 0.5, 0.8333, 0.1229], ["N", 0.5, 0.3333, 0.1229], ["N", 0.6667, 0.6667, 0.1229], ["N", 0.8333, 1.0, 0.1229], ["N", 0.6667, 0.1667, 0.1229], ["N", 0.8333, 0.5, 0.1229], ["N", 0.0, 0.8333, 0.1229], ["N", 1.0, 0.3333, 0.1229], ["Ga", 0.1667, 0.6667, 0.1641], ["Ga", 0.3333, 1.0, 0.1641], ["Ga", 0.1667, 0.1667, 0.1641], ["Ga", 0.3333, 0.5, 0.1641], ["Ga", 0.5, 0.8333, 0.1641], ["Ga", 0.5, 0.3333, 0.1641], ["Ga", 0.6667, 0.6667, 0.1641], ["Ga", 0.8333, 1.0, 0.1641], ["Ga", 0.6667, 0.1667, 0.1641], ["Ga", 0.8333, 0.5, 0.1641], ["Ga", 0.0, 0.8333, 0.1641], ["Ga", 1.0, 0.3333, 0.1641], ["N", 0.0, 0.5, 0.1775], ["N", 0.1667, 0.8333, 0.1775], ["N", 0.0, 0.0, 0.1775], ["N", 0.1667, 0.3333, 0.1775], ["N", 0.3333, 0.6667, 0.1775], ["N", 0.3333, 0.1667, 0.1775], ["N", 0.5, 0.5, 0.1775], ["N", 0.6667, 0.8333, 0.1775], ["N", 0.5, 0.0, 0.1775], ["N", 0.6667, 0.3333, 0.1775], ["N", 0.8333, 0.6667, 0.1775], ["N", 0.8333, 0.1667, 0.1775], ["Ga", 0.0, 0.5, 0.2188], ["Ga", 0.1667, 0.8333, 0.2188], ["Ga", 0.0, 0.0, 0.2188], ["Ga", 0.1667, 0.3333, 0.2188], ["Ga", 0.3333, 0.6667, 0.2188], ["Ga", 0.3333, 0.1667, 0.2188], ["Ga", 0.5, 0.5, 0.2188], ["Ga", 0.6667, 0.8333, 0.2188], ["Ga", 0.5, 0.0, 0.2188], ["Ga", 0.6667, 0.3333, 0.2188], ["Ga", 0.8333, 0.6667, 0.2188], ["Ga", 0.8333, 0.1667, 0.2188], ["N", 0.1667, 0.6667, 0.2322], ["N", 0.3333, 1.0, 0.2322], ["N", 0.1667, 0.1667, 0.2322], ["N", 0.3333, 0.5, 0.2322], ["N", 0.5, 0.8333, 0.2322], ["N", 0.5, 0.3333, 0.2322], ["N", 0.6667, 0.6667, 0.2322], ["N", 0.8333, 1.0, 0.2322], ["N", 0.6667, 0.1667, 0.2322], ["N", 0.8333, 0.5, 0.2322], ["N", 0.0, 0.8333, 0.2322], ["N", 1.0, 0.3333, 0.2322], ["H", 0.3333, 1.0, 0.2537], ["H", 0.1667, 0.1667, 0.2537], ["H", 0.3333, 0.5, 0.2537], ["H", 0.5, 0.8333, 0.2537], ["H", 0.6667, 0.6667, 0.2537], ["H", 0.6667, 0.1667, 0.2537], ["H", 0.8333, 0.5, 0.2537], ["H", 0.0, 0.8333, 0.2537], ["H", 1.0, 0.3333, 0.2537], ["O", 0.4132, 0.9373, 0.7327], ["O", 0.5164, 0.9743, 0.7967], ["Zn", 0.3853, 0.7544, 0.7182], ["Zn", 0.1518, 0.4052, 0.7139], ["Zn", 0.3604, 0.8458, 0.945], ["Ho", 0.3119, 0.9354, 0.8153], ["Ho", 0.6223, 0.8516, 0.8805], ["O", 0.187, 0.8357, 0.9606], ["O", 0.1047, 0.7498, 0.8009], ["Zn", 0.3342, 0.4881, 0.6467], ["Zn", 0.4699, 0.3284, 0.7653], ["Ho", 0.8228, 0.3916, 0.9325], ["O", 0.799, 0.3971, 0.6879], ["Ho", 0.6932, 0.9566, 0.8109], ["O", 0.9357, 0.9645, 0.6815], ["O", 0.3401, 0.663, 0.6317], ["O", 0.9178, 0.165, 0.799], ["Zn", 0.6295, 0.2926, 0.7111], ["Ho", 0.8492, 0.2617, 0.7664], ["O", 0.9461, 0.3194, 0.9114], ["O", 0.6564, 0.5835, 0.6801], ["O", 0.6594, 0.1836, 0.7405], ["O", 0.0825, 0.1969, 0.885], ["O", 0.9967, 0.6037, 0.9077], ["O", 0.3407, 0.0401, 0.9082], ["Zn", 0.4923, 0.0677, 0.7645], ["O", 0.6533, 0.3225, 0.9622], ["O", 0.5712, 0.751, 0.8348], ["O", 0.6054, 0.6612, 0.8981], ["O", 0.269, 0.0757, 0.8395], ["O", 0.1667, 0.3323, 0.6294], ["O", 0.329, 0.667, 0.9629], ["Ho", 0.0163, 0.8658, 0.7111], ["O", 0.6507, 0.3441, 0.6306], ["Ho", 0.8897, 0.1964, 0.8739], ["Ho", 0.6983, 0.2089, 0.6566], ["O", 0.9743, 0.4464, 0.7945], ["O", 0.8502, 0.6689, 0.9591], ["Zn", 0.6157, 0.0024, 0.7184], ["Zn", 0.7582, 0.8805, 0.7493], ["O", 0.2275, 0.2957, 0.7987], ["O", 0.7159, 0.0505, 0.683], ["Ho", 0.4647, 0.6284, 0.9336], ["Zn", 0.3194, 0.4749, 0.7692], ["O", 0.2208, 0.0576, 0.6951], ["Ho", 0.0733, 0.1422, 0.7684], ["O", 0.2492, 0.5245, 0.9122], ["O", 0.6545, 0.8145, 0.9587], ["O", 0.1451, 0.3213, 0.9616], ["Zn", 0.1689, 0.9826, 0.9403], ["Zn", 0.8279, 0.9982, 0.6505], ["Ho", 0.9916, 0.1651, 0.934], ["Zn", 0.6602, 0.6714, 0.6454], ["O", 0.0095, 0.5023, 0.6307], ["O", 0.0022, 0.5078, 0.9631], ["O", 0.4078, 0.1623, 0.7849], ["Zn", 0.3612, 0.2555, 0.8193], ["O", 0.5177, 0.3643, 0.7258], ["O", 0.5172, 0.001, 0.9616], ["Zn", 0.6706, 0.9997, 0.9426], ["Zn", 0.8954, 0.1, 0.7029], ["Zn", 0.4931, 0.3473, 0.6507], ["O", 0.6602, 0.8392, 0.6321], ["O", 0.5885, 0.8072, 0.7252], ["Ho", 0.1328, 0.6034, 0.7661], ["O", 0.0457, 0.2533, 0.6834], ["O", 0.5149, 0.5227, 0.7689], ["Zn", 0.1578, 0.4919, 0.9483], ["Zn", 0.9717, 0.5196, 0.7107], ["O", 0.5159, 0.4226, 0.8345], ["Ho", 0.5937, 0.604, 0.7218], ["O", 0.5013, 0.509, 0.6277], ["Zn", 0.3256, 0.2593, 0.7108], ["Zn", 0.0237, 0.6813, 0.9452], ["Ho", 0.6236, 0.6094, 0.8086], ["O", 0.1859, 0.8636, 0.63], ["O", 0.1201, 0.5222, 0.6861], ["O", 0.503, 0.1637, 0.6786], ["O", 0.2904, 0.5835, 0.7378], ["O", 0.3276, 0.1755, 0.6299], ["O", 0.8488, 0.1749, 0.6311], ["Zn", 0.0861, 0.5039, 0.8885], ["Zn", 0.3613, 0.0005, 0.6999], ["O", 0.3042, 0.1437, 0.9614], ["Zn", 0.4982, 0.8478, 0.6495], ["O", 0.0225, 0.6798, 0.7377], ["O", 0.8714, 0.0856, 0.7433], ["O", 0.4843, 0.4742, 0.9582], ["O", 0.2683, 0.5788, 0.7983], ["Ho", 0.2187, 0.1012, 0.8815], ["O", 0.7217, 0.0303, 0.852], ["O", 0.0061, 0.7249, 0.6764], ["O", 0.3482, 0.3601, 0.6749], ["O", 0.7847, 0.0163, 0.9085], ["O", 0.3835, 0.324, 0.8954], ["O", 0.2447, 0.4971, 0.855], ["O", 0.795, 0.5765, 0.7989], ["O", 0.369, 0.8309, 0.68], ["Ho", 0.6068, 0.4853, 0.8767], ["O", 0.9657, 0.4062, 0.8532], ["O", 0.046, 0.9136, 0.9052], ["O", 0.992, 0.9917, 0.9595], ["O", 0.6588, 0.3706, 0.9051], ["O", 0.2186, 0.2993, 0.7386], ["O", 0.7717, 0.8289, 0.7883], ["O", 0.999, 0.0023, 0.6285], ["Ho", 0.1076, 0.3845, 0.8197], ["Zn", 0.9977, 0.8389, 0.6447], ["Zn", 0.8263, 0.8205, 0.9467], ["Ho", 0.9362, 0.5683, 0.8279], ["Ho", 0.15, 0.1582, 0.66], ["Zn", 0.9485, 0.7337, 0.8891], ["O", 0.8306, 0.1678, 0.9606], ["Ho", 0.4772, 0.2864, 0.9355], ["Zn", 0.0266, 0.36, 0.6522], ["O", 0.8305, 0.675, 0.63], ["Zn", 0.3642, 0.0344, 0.6444], ["Zn", 0.3656, 0.6709, 0.8357], ["O", 0.4635, 0.8351, 0.9102], ["O", 0.3407, 0.8309, 0.8507], ["O", 0.827, 0.6294, 0.8597], ["O", 0.8058, 0.7406, 0.7335], ["Ho", 0.1679, 0.6815, 0.6566], ["Ho", 0.9315, 0.7531, 0.7724], ["O", 0.066, 0.9593, 0.7545], ["Zn", 0.3657, 0.9094, 0.8873], ["Zn", 0.2616, 0.3951, 0.8859], ["O", 0.0039, 0.4055, 0.7398], ["O", 0.5193, 0.0164, 0.6298], ["Zn", 0.8136, 0.5622, 0.6688]]}, "definitions": "The barrier for holes is the channel's valence edge less the insulator's, and that for electrons is the insulator's conduction edge less the channel's. By our own rule, the glass's valence edge passes over one filled level for every 20 anions, which in oxides usually puts it 0.2 to 0.7 eV under the highest, and with nitrogen can put it further. Its conduction edge passes over up to as many empty levels that are spread over fewer than ten atoms.", "run_times": ["r²SCAN and HSE06 on the channel's crystal in our DFT code (4 atoms): 11 s on 16 vCPUs (Intel Xeon).", "melt, quench and vibrations of the glass with PET-MAD, 6 runs (121 atoms): 2,553 to 4,402 s each on 4 vCPUs (AMD EPYC).", "r²SCAN relaxation of the glass in our DFT code, 6 runs (121 atoms): 184 to 1,174 s each on 16 vCPUs (AMD EPYC, Intel Xeon).", "levels of the glass in our DFT code, once with HSE06 and twice with dielectric-dependent PBE0, 6 runs (121 atoms): 358 to 782 s each on 16 vCPUs (AMD EPYC, Intel Xeon).", "melt and quench of the insulator on the channel with PET-MAD, 10 runs (298 atoms): 1,143 to 1,943 s each on 16 vCPUs (AMD EPYC).", "r²SCAN relaxation of the stack in our DFT code, 10 runs (388 atoms): 489 to 1,181 s each on 16 vCPUs (AMD EPYC, Intel Xeon)."]}